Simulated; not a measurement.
{"formula": "La3Rh7Au2", "space_group": "R-3m", "property": "orbital make-up of the electronic states", "method": {"name": "r²SCAN, with Löwdin's projections of the states", "program": "our DFT code", "known_error": "In our tests on 61 crystals, our DFT code and VASP agreed within 0.05 eV on a centre and 1 point on a share nine times in ten, but another choice of orbitals often changes a share by 10 to 60% of itself, and typically moves a centre by 0.1 eV, or by 0.3 for an early metal's d and 0.7 for a metal's p."}, "notes": ["Our DFT code projects the states on free atoms' orbitals, made orthogonal by Löwdin's method, and our own script averages over energy, so counts and shares are approximate.", "A shell's centre is the mean energy of the middle 80% of its filled states, over all its element's atoms, and its marks are the means around their 10% and 90% points. Its count includes its share of the bonds, so a formally empty shell has one too.", "Energies are from the Fermi level, and states are counted down to −12 eV, or −17 for La 5d. A shell may have gaps between its marks, so its centre is a mean and needn't be a level. Weight in a distant band can pull a mark far out, and the centre too.", "Densities of states are of both spins, and are converged to about 5%, except beside narrow peaks and in dips. Those at the Fermi level are averaged over about 0.1 eV, so beside a steep edge they take in its tail.", "The rest of the states lies in shells that aren't named, such as most elements' outer s, or in no orbital, as between the atoms. Most metals' empty p shells aren't projected on, so their neighbours' counts and shares take in part of that weight.", "The d shell of La is wide enough to take in part of the neighbours' states, so its weight in the filled states and at the Fermi level can be too high.", "The f shell of La is empty in the free atom, so its count is mixed in from other states, and its weight in the filled states and at the Fermi level depends much on the projection.", "These states are calculated without spin–orbit coupling, which would split Au 5d."], "structure": {"cell": {"a": 5.406, "c": 26.581}, "sites": [["La", "3a", 0, 0, 0], ["La", "6c", 0, 0, 0.1389], ["Rh", "3b", 0, 0, 0.5], ["Rh", "18h", 0.1652, 0.8348, 0.2478], ["Au", "6c", 0, 0, 0.3336]], "relaxed_in": "r²SCAN", "starting_structure": "a calculated one from the Alexandria database"}, "values": {"filled_shells": {"La 5d": {"electrons_per_atom": 2.1, "centre_eV": -2.61, "lower_mark_eV": -5.2, "upper_mark_eV": -0.8}, "La 4f": {"electrons_per_atom": 0.2, "centre_eV": -1.79, "lower_mark_eV": -4.1, "upper_mark_eV": -0.4}, "Rh 4d": {"electrons_per_atom": 8.3, "centre_eV": -2.17, "lower_mark_eV": -4.2, "upper_mark_eV": -0.5}, "Au 5d": {"electrons_per_atom": 9.5, "centre_eV": -4.85, "lower_mark_eV": -5.8, "upper_mark_eV": -2.5}}, "states_at_the_fermi_level_per_eV_per_atom": 0.61, "mean_states_per_eV_per_atom_in_ranges_from_the_fermi_level": {"−1.5 to 0 eV": 1.38, "−0.3 to 0 eV": 0.83, "0 to 0.3 eV": 0.44, "0 to 1.5 eV": 0.57}, "shares_at_the_fermi_level_percent": {"Rh 4d": 75, "La 5d": 10, "Au 5d": 4, "La 4f": 2, "the rest": 9}, "states_at_the_fermi_level_per_eV_per_atom_of_its_element": {"La 5d": 0.25, "La 4f": 0.044, "Rh 4d": 0.79, "Au 5d": 0.15}}, "ground_state": {"method": "r²SCAN", "program": "our DFT code", "energy_above_hull_meV_per_atom": 0, "magnetic_order": "none"}, "notes_on_the_results": {"notes": ["Within 1.5 eV of the Fermi level the density of states, per eV and atom and averaged over about 0.1 eV, is highest (2.02) at −0.90 eV. Within 1.5 eV of the Fermi level it is lowest (0.36) at +0.25 eV."]}, "run_times": {"this_property": ["Our DFT code, r²SCAN single point with density of states (12 atoms, 8×8×8 k-mesh, 14×14×14 k-mesh for the density of states): 46 s on 16 vCPUs (AMD EPYC)."]}}